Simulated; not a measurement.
{"series": "CHCHCHCCH* → CHCHCCH* + CH*, on the clean faces of conductors", "what_changes": "the face", "about": "These values are gathered from the members' own records, and the series may have further members that aren't given here. A pair of members is compared in the methods that have both. The methods disagree on it if two put it in opposite orders, each by more than any stated margin, and it's otherwise too close to tell if one is within that margin. Signs are counted likewise. A percentage is null where the mean size is within the margin. Agreement between methods doesn't show that they're right.", "quantities": [{"quantity": "the reaction's energy, in eV", "methods_and_checks": ["Plane-wave PAW DFT. rev-vdW-DF2 made the structures and vibrations, from starts that learned potentials proposed, and r²SCAN+rVV10, optB88-vdW and RPBE are single points on those structures. optB88-vdW is close kin to rev-vdW-DF2, so their agreement shows little, and RPBE has no dispersion, so it binds large fragments too weakly. A star marks what is adsorbed. Each fragment is alone in its cell on a clean face, where a film that grows is crowded and rough. Energies are electronic, with no zero-point energy unless they say so. Against 9 binding energies of H, O and small molecules on Ru, Rh and Ir, derived from measurements, the mean absolute error was 0.33 eV (29% of the mean size) in rev-vdW-DF2, 0.49 (43%) in r²SCAN+rVV10, 0.33 (29%) in optB88-vdW and 0.29 (25%) in RPBE. In rev-vdW-DF2, all of them were too strong. RPBE's error is mostly that of NH₃ and two alkanes, which it binds too weakly or not at all. In rev-vdW-DF2, 7 differences between them of over 0.2 eV (0.61 on average) were 25% off, and 100% had the right sign. So rev-vdW-DF2 missed our pass mark (0.2 eV and 25%, with differences under 50% off and 85% right in sign). Trends between faces are barely tested. No measured case had a halogen, a precursor or a large ligand, or was on Mo or a compound."], "members": [{"member": "IrSi(011)", "rev-vdW-DF2": 0.68, "r²SCAN+rVV10": 0.64, "optB88-vdW": 0.73, "RPBE": 0.7}, {"member": "NiSi(010)", "rev-vdW-DF2": -0.25, "r²SCAN+rVV10": -0.41, "optB88-vdW": -0.28, "RPBE": -0.22}, {"member": "hexagonal MoSi₂(10-11)", "rev-vdW-DF2": -0.16, "r²SCAN+rVV10": -0.39, "optB88-vdW": -0.16, "RPBE": -0.21}, {"member": "θ-CuAl₂(001)", "rev-vdW-DF2": 0.14, "r²SCAN+rVV10": 0.2, "optB88-vdW": 0.05, "RPBE": 0.08}], "agreement": {"margin": 0.05, "all methods but RPBE": {"on_each_member's_sign": {"agree": 3, "disagree": 0, "too_close_to_tell": 1}, "on_each_pair's_order": {"agree": 5, "disagree": 0, "too_close_to_tell": 1}}, "all methods": {"on_each_member's_sign": {"agree": 3, "disagree": 0, "too_close_to_tell": 1}, "on_each_pair's_order": {"agree": 5, "disagree": 0, "too_close_to_tell": 1}}, "r²SCAN+rVV10 against rev-vdW-DF2": {"on_each_member's_sign": {"agree": 4, "disagree": 0}, "on_each_pair's_order": {"agree": 5, "disagree": 0, "too_close_to_tell": 1}, "mean_difference": -0.0925, "mean_absolute_difference_as_percent_of_the_mean_size": 39.8, "mean_absolute_difference_in_changes_between_members_as_percent_of_their_mean_size": 32.0}, "optB88-vdW against rev-vdW-DF2": {"on_each_member's_sign": {"agree": 3, "disagree": 0, "too_close_to_tell": 1}, "on_each_pair's_order": {"agree": 6, "disagree": 0}, "mean_difference": -0.0175, "mean_absolute_difference_as_percent_of_the_mean_size": 13.8, "mean_absolute_difference_in_changes_between_members_as_percent_of_their_mean_size": 14.6}, "RPBE against rev-vdW-DF2": {"on_each_member's_sign": {"agree": 4, "disagree": 0}, "on_each_pair's_order": {"agree": 5, "disagree": 0, "too_close_to_tell": 1}, "mean_difference": -0.015, "mean_absolute_difference_as_percent_of_the_mean_size": 13.0, "mean_absolute_difference_in_changes_between_members_as_percent_of_their_mean_size": 11.0}}}, {"quantity": "the barrier, as the rise from the reactants to the highest of them, the top and the products, in eV", "methods_and_checks": ["Plane-wave PAW DFT. rev-vdW-DF2 made the structures and vibrations, from starts that learned potentials proposed, and r²SCAN+rVV10, optB88-vdW and RPBE are single points on those structures. optB88-vdW is close kin to rev-vdW-DF2, so their agreement shows little, and RPBE has no dispersion, so it binds large fragments too weakly. A star marks what is adsorbed. Each fragment is alone in its cell on a clean face, where a film that grows is crowded and rough. Energies are electronic, with no zero-point energy unless they say so. Against 15 barriers of small molecules on Ru, Rh, Ir and NiAl, derived from measurements (three are those of functionals that match molecular beams, one of them RPBE), the mean absolute error was 0.41 eV (46% of the mean size) in rev-vdW-DF2, 0.50 (55%) in r²SCAN+rVV10, 0.35 (39%) in optB88-vdW and 0.16 (18%) in RPBE. On average rev-vdW-DF2 put the 7 from the gas 0.56 eV (77%) too low, the 5 splittings on the surface 0.29 eV (31%) too low and the 3 recombinations 0.28 eV (22%) too high. In rev-vdW-DF2, 29 differences between them of over 0.2 eV (0.87 on average) were 58% off, and 86% had the right sign. So rev-vdW-DF2 missed our pass mark (0.2 eV and 25%, with differences under 50% off and 85% right in sign). RPBE met it. Trends between faces are barely tested. No measured case had a halogen, a precursor or a large ligand, or was on Mo or a silicide."], "members": [{"member": "IrSi(011)", "rev-vdW-DF2": 1.48, "r²SCAN+rVV10": 1.51, "optB88-vdW": 1.55, "RPBE": 1.53}, {"member": "NiSi(010)", "rev-vdW-DF2": 1.39, "r²SCAN+rVV10": 1.4, "optB88-vdW": 1.37, "RPBE": 1.5}, {"member": "hexagonal MoSi₂(10-11)", "rev-vdW-DF2": 1.35, "r²SCAN+rVV10": 1.41, "optB88-vdW": 1.34, "RPBE": 1.5}, {"member": "θ-CuAl₂(001)", "rev-vdW-DF2": 1.25, "r²SCAN+rVV10": 1.36, "optB88-vdW": 1.23, "RPBE": 1.32}], "agreement": {"margin": 0.05, "all methods but RPBE": {"on_each_member's_sign": {"agree": 4, "disagree": 0}, "on_each_pair's_order": {"agree": 3, "disagree": 0, "too_close_to_tell": 3}}, "all methods": {"on_each_member's_sign": {"agree": 4, "disagree": 0}, "on_each_pair's_order": {"agree": 1, "disagree": 0, "too_close_to_tell": 5}}, "r²SCAN+rVV10 against rev-vdW-DF2": {"on_each_member's_sign": {"agree": 4, "disagree": 0}, "on_each_pair's_order": {"agree": 3, "disagree": 0, "too_close_to_tell": 3}, "mean_difference": 0.0525, "mean_absolute_difference_as_percent_of_the_mean_size": 3.8, "mean_absolute_difference_in_changes_between_members_as_percent_of_their_mean_size": 45.2}, "optB88-vdW against rev-vdW-DF2": {"on_each_member's_sign": {"agree": 4, "disagree": 0}, "on_each_pair's_order": {"agree": 5, "disagree": 0, "too_close_to_tell": 1}, "mean_difference": 0.005, "mean_absolute_difference_as_percent_of_the_mean_size": 2.2, "mean_absolute_difference_in_changes_between_members_as_percent_of_their_mean_size": 38.4}, "RPBE against rev-vdW-DF2": {"on_each_member's_sign": {"agree": 4, "disagree": 0}, "on_each_pair's_order": {"agree": 3, "disagree": 0, "too_close_to_tell": 3}, "mean_difference": 0.095, "mean_absolute_difference_as_percent_of_the_mean_size": 6.9, "mean_absolute_difference_in_changes_between_members_as_percent_of_their_mean_size": 46.6}}}]}